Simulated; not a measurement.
{"formula": "Hf2PdPt3", "space_group": "Pmc2_1", "property": "optical response and colour of a metal", "method": {"name": "r²SCAN", "program": "dft", "known_error": "In our tests on 21 metals, its reflectance near 633 nm missed the measured one by 4 percentage points in the median, but by 19 to 28 in copper, TiN and AuAl₂, and in an earlier test by 38 in VN."}, "notes": ["The spectrum is that of independent particles, without local fields or spin–orbit coupling. The free electrons' damping isn't calculated, but taken as 0.1 eV. The transitions between bands are smeared by 0.1 eV, and their lifetimes, which would smooth peaks and dips, are left out.", "A reflectance is a flat surface's at normal incidence, and the colour is that of its mirror reflection in daylight. They and ε are means over polarisations. The film is free-standing and has that mean ε, and the sunlight is AM1.5G. The sphere is far smaller than the wavelength, and a value for a range is a mean over photon energy. The dip is the lowest clear local minimum from 390 to 750 nm, and its place is only rough.", "The lowest plasmon is taken as the first energy at which ε₁ rises through zero with an ε₂ under 2, or under 5 if that zero is sharp. The strongest peak of energy loss can lie far higher. Over 8 eV ε₁ often grazes zero, so the plasmon can be many eV wide, and another zero could have counted. Its energy hasn't been tested against measurement."], "values": {"unscreened_plasma_energy_of_free_electrons_eV": 2.01, "least_unscreened_plasma_energy_over_polarisations_eV": 1.92, "polarisation_of_plasmon_and_onset": "none, as they are those of the mean ε", "lowest_plasmon_eV": 13.24, "interband_onset_eV": null, "reflectance_percent": {"450 nm": 43, "550 nm": 49, "633 nm": 55, "650 nm": 56}, "permittivity_at_633_nm": {"ε1": 2.1, "ε2": 24}, "dip_in_reflectance": {"wavelength_nm": 460, "reflectance_percent": 43}, "interband_ε2": {"0.5 eV": 44, "0.75 eV": 38, "1 eV": 37, "1.25 eV": 32, "1.5 eV": 31, "2 eV": 23, "3 eV": 16, "5 eV": 13}, "colour_CIELAB": {"L*": 76, "a*": 3, "b*": 7, "C*": 7}, "sunlight_absorbed_by_an_opaque_piece_percent": 46, "daylight_through_a_10_nm_film_percent": 24, "width_of_hyperbolic_range_eV": 0.0, "absorption_of_a_small_sphere_in_water_um2_per_um3": {"400 to 700 nm": 12, "700 to 1350 nm": 3.6}, "mean_interband_ε2_from_800_to_2500_nm": 36}, "structure": {"cell": {"a": 4.141, "b": 8.606, "c": 5.659}, "sites": [["Hf", "2a", 0, 0.1446, 0], ["Hf", "2b", 0.5, 0.3553, 0.3204], ["Pd", "2a", 0, 0.488, 0.0478], ["Pt", "2a", 0, 0.1806, 0.5056], ["Pt", "2b", 0.5, 0.0142, 0.2743], ["Pt", "2b", 0.5, 0.3235, 0.8163]], "relaxed_in": "r²SCAN", "starting_structure": "a calculated one from the Alexandria database"}, "ground_state": {"method": "r²SCAN", "program": "dft", "energy_above_hull_meV_per_atom": 51, "magnetic_order": "none"}, "notes_on_the_results": {"notes": ["The free electrons' plasma energy is 2.01 eV (2.0 along a, 2.1 along b and 1.9 along c). The mean ε₁ first rises through zero at 0.20 eV, but with an ε₂ of 106 that is too damped to count as a plasmon. The lowest zero that is sharp, or has little loss, is the plasmon at 13.24 eV.", "The mean ε₂ of the transitions between bands is already over 1 at 0.3 eV, the lowest energy that is looked at, so no onset is given. A clear window, in which it stays under 1 just above the plasmon, is looked for only where the plasmon lies under 5 eV.", "At 633 nm, by axis, ε is 0.34 + 27i along a, 6.4 + 23i along b and −0.28 + 22i along c. Depending on the polarisation, it reflects 58% along a, 52% along b and 55% along c, a contrast of 6 points.", "The absorption of a small sphere of it in water has no strong, clear peak between 0.5 and 5 eV, but rises to 36 μm² per μm³ by 5 eV. The sphere's plasmon needs ε₁ near −3.5 and a small ε₂.", "From 4.40 eV to 5.39 eV, ε₁ is negative for one polarisation and positive for another, and that is the widest of several such stretches. But to count as hyperbolic it has to be larger in size than ε₂ in both, and no such range is 0.05 eV wide. Within that stretch it comes nearest at 4.96 eV, where ε is −3.3 + 14i along a, 3.3 + 14i along b and 1.3 + 12i along c."]}, "run_times": {"this_property": ["r²SCAN single point with independent-particle optics (12 atoms, 288 k-points, 144-point k-mesh for the optics, 246 bands, k·p interpolation between the k-points): 5.1 min on 4 vCPUs (Intel Xeon)."]}}